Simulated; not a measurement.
{"title": "Selective deposition: binding and first reactions of EtI [iodoethane] on bare Mo(110)", "notation": "A star marks what is bound to the surface.", "series": [{"series": "Selective deposition: EtI [iodoethane] on each surface", "what_changes": "the surface"}, {"series": "Selective deposition: each inhibitor on bare Mo(110)", "what_changes": "the inhibitor"}], "method": {"slab": "The slab was cut from the bulk crystal, with 4 atomic layers. The lowest 2 are held at the bulk's places. For this record DFT relaxed all but the 32 held atoms of the slab's 64 (Mo₆₄), in a periodic cell of 10.89 by 10.89 Å at 109° (1.12 nm²) that is 25 Å high.", "dft": "Plane-wave PAW DFT, with a cutoff of 510 eV (around which the plane waves fade out), a 3×3 mesh of k-points centred on Γ, Gaussian smearing of 0.2 eV and a dipole correction. Each gas is one molecule in a box, at the same cutoff. Structures were converged on r²SCAN+rVV10's own forces, to 0.03 eV/Å unless a doubt says otherwise, by our optimiser, in which a learned potential only chooses the next point. Each energy is then a single point with a search for lower electronic states, magnetic ones included. The values in optB88-vdW, rev-vdW-DF2 and RPBE are such single points on r²SCAN+rVV10's structures, and not those methods' own minima or saddles. RPBE has no dispersion term, so can put a state that dispersion binds, as it does a large adsorbed molecule, far too high.", "search_for_poses": "Poses of the whole molecule were proposed by the learned potential PET-MAD-S 1.6.0 and another learned potential, from 240 starts and by brief heating. DFT relaxed 7 of the lowest. The bound state is the lowest that stayed whole, of those and of the reactions' own starts, and a lower one may exist.", "search_for_reactions": "The sorts of reaction were chosen by rule, from the molecule's groups and the face's sites. Each was searched with the potential PET-MAD (PET-MAD-S 1.6, learned from r²SCAN without spin), with D3(BJ) added, from many docked starts at a few sites of each kind and from the lowest poses, by climbing from half-made bonds and by driving them. DFT followed the likeliest paths of the likeliest sorts, going by their tops and by how firmly their products are held. A product is its own path's, where one was joined, and a lower one may lie at another site. A saddle has a negative curvature in DFT, and was followed down on both sides. No barrier was searched for between the gas, the bound state and a path's own start. A lower path, or another reaction altogether, may exist.", "warnings": "The optimiser's points go through the program's interface for dynamics, which can warn of a trajectory's energy whenever the search jumps to an unrelated structure. A real change of electronic state at a given structure shows against its single point, and is then listed as a doubt.", "states": "All of these are r²SCAN+rVV10's, unless a key names another method. An atom's number is its place in the cell, and a bonded neighbour is any atom within about 1.3 times the sum of the covalent radii, which at a saddle can be a mere contact. Energies count from the surface before the step, with any arriving gas far away. An imaginary wavenumber is from DFT's curvature along a direction that the optimiser's model gave, so its size is a lower limit. Atoms' moments are Hirshfeld's. Where a molecule has no bound empty level, its LUMO is a state of its box. A d band's centre is taken from 10 eV below the Fermi level to 5 eV above. The dipole is the whole cell's, and is positive where its positive end is on top. Positions are those of the molecule and the atoms that hold it, with the vacuum along +z."}, "known_errors": ["This method's transition states missed our check against measurements: r²SCAN+rVV10 put 18 of 19, mostly of small molecules on silicon and metals, lower against the gas than experiments do, and was off by 0.38 eV on average (76% of their mean size, or 3.7 decades in a rate at 250 °C), and rev-vdW-DF2 by 0.30 eV (59%). A second check judged r²SCAN+rVV10's mean errors by pass marks that we fixed beforehand. Its measurements are mostly of small molecules, and its desorptions mostly of weakly bound ones, near 200 K. The 55 free-energy barriers to desorption from metals were 22% off, mostly too high, which passes, but is no better than guessing one value for all (rev-vdW-DF2 was 30% off, mostly too low, and misses). Without Au and Ag r²SCAN+rVV10's error is 32%, which would miss. The 31 on bare oxides and graphite were 18% off, which passes (rev-vdW-DF2 was 29% off, and misses). The 20 prefactors of desorption were 1.5 decades off, mostly too high, which only just passes, but is no better than guessing one value for all. The 16 free-energy barriers to a first reaction on metals were 26% off, mostly too low, which misses (rev-vdW-DF2 was 26% off, mostly too low, and misses). The 14 free-energy barriers to a layer's decomposition on metals were 51% off, mostly too high, which misses, and is no better than guessing one value for all (rev-vdW-DF2 was 50% off, and misses). The worst was four times too high, in a perfect layer that left its fragments no free site, and 3 more layers gave no value. The 10 chances that a precursor reacts at a collision were 4.2 decades off, too high in 8, which misses, and is no better than guessing one value for all (rev-vdW-DF2 was 4.0 decades off, too high in 8, and misses). About half of those references are our estimates from the dose that saturates a face, whereas the calculation is for its best site. The 12 chances that H₂ or CH₄ reacts at a collision with a metal were 1.6 decades off, too high in 12, which passes (rev-vdW-DF2 was 1.0 decades off, too high in 10, and passes). The 43 full layers' densities were 27% off, which misses. On metals the outcome was right for 42 of 43 molecules that react on heating, and 18 of 27 that leave whole, which misses. Another 5 of its slowest cases hadn't ended. No rate was checked for a precursor of Mo, Ru or Hf, on a native oxide, or for any precursor on a layer.", "In r²SCAN+rVV10, 39 bound states moved by 0.02 eV on average (1% of the binding), and by 0.2 eV at most. The tops of 34 fastest reactions moved by 0.11 eV (11% of the barrier): four were lower by 0.1 to 0.5 eV, and three were higher, the worst by 0.8 and 1.2 eV. Once a slower reaction's top fell by 0.5 eV, which made it the fastest. Both searches share their potentials and their rules for sites, so they can miss the same path.", "Outside the rates, energies are electronic ones, extrapolated to no smearing, with no zero-point, thermal or entropy terms and no spin–orbit coupling. They hold for this slab and coverage, and the slab's size wasn't varied for this case.", "The face is one ideal slab, without steps, defects or impurities other than any that its description names, and it carries one such molecule in each cell.", "These are calculated steps on ideal slabs, and no forecast of whether or where a film grows, even where the methods agree. A rule that we built on such steps called 22 of 50 published cases of selective deposition rightly (44%), where always saying “no selectivity” gets 25."], "binding": {"value": {"quantity": "adsorption energy, which is negative where it binds. With its sign turned it's the barrier to desorption, if none lies in the way of adsorption", "eV": {"r²SCAN+rVV10": -1.56, "optB88-vdW": -1.4, "rev-vdW-DF2": -1.41, "RPBE": -0.55}, "agreement": "The slab's 3 methods with dispersion agree on the sign, and span 0.16 eV, or 10% of r²SCAN+rVV10's value. RPBE, without dispersion, has the same sign as r²SCAN+rVV10."}, "relaxed_poses_above_the_lowest_in_r²SCAN+rVV10_eV": "0.00 (it reacted), 0.02 (it reacted), 0.20 (it reacted), 2.18, 2.18, 2.18, 2.19. These are the relaxations' own energies, before any search for a lower magnetic state.", "held_by": "2 bonds between its I and the face's Mo", "shortest_distances_Å": {"its I to the face's Mo": 2.8}, "its_most_stretched_bond": "C–I, by 5%", "states": {"the surface alone": {"bonded_neighbours_Å": {"Mo49": "10 Mo at 2.65 to 3.15", "Mo50": "10 Mo at 2.65 to 3.15"}, "bader_charges_e": {"Mo49": -0.07, "Mo50": -0.07}, "work_function_eV": 4.74, "d_band_centres_from_the_fermi_level_eV": {"Mo49": -0.34, "Mo50": -0.34}, "dipole_e_Å": 0.08}, "the free molecule": {"bonded_neighbours_Å": {"I67": "C66 2.17"}, "bader_charges_e": {"I67": -0.05}, "homo_lumo_gap_eV": {"r²SCAN+rVV10": 4.81}}, "the bound molecule": {"bonded_neighbours_Å": {"Mo49": "10 Mo at 2.68 to 3.18, I67 2.80", "Mo50": "10 Mo at 2.68 to 3.16, I67 2.81", "I67": "C66 2.27, Mo49 2.80, Mo50 2.81"}, "bader_charges_e": {"Mo49": 0.04, "Mo50": 0.05, "I67": -0.1, "sum over the atoms from the gas": -0.11}, "work_function_eV": 3.87, "dipole_e_Å": 0.6}}, "vibrations": {"method": "r²SCAN+rVV10, harmonic, with imaginary wavenumbers written as negative", "moving_atoms": "C2H5I", "zero_point_energy_less_the_reactants_eV": -0.02, "wavenumbers_per_cm": [3121, 3089, 3042, 3010, 2973, 1467, 1460, 1438, 1387, 1224, 1155, 1049, 946, 919, 716, 380, 241, 223, 119, 102, 72, 56, 44, 29]}, "positions_Å": "Mo49 3.66 5.11 12.64; Mo50 2.68 7.73 12.64; C65 0.66 7.14 16.45; C66 1.47 5.92 16.15; I67 3.38 6.49 15.06; H68 0.42 7.70 15.54; H69 1.17 7.82 17.14; H70 -0.30 6.85 16.90; H71 1.01 5.24 15.43; H72 1.84 5.38 17.02"}, "reactions": [{"sort": "scission of its C–I bond", "equation": "EtI → I* + C₂H₅*", "reacting_bonds": {"where_the_path's_search_began": "with the molecule's C brought to a Mo atom bonded to ten Mo, and its I to a Mo atom bonded to ten Mo", "bonds_to_break": ["C66–I67"], "pairs_that_the_search_drew_together": ["C66–Mo54", "I67–Mo49"]}, "outcome": "One saddle was found on the path.", "doubts": ["Some of these results are doubtful; see the notes after them."], "values": [{"quantity": "barrier, from the bound molecule to the highest saddle", "eV": {"r²SCAN+rVV10": 0.09, "optB88-vdW": 0.09, "rev-vdW-DF2": 0.09, "RPBE": 0.12}, "agreement": "The slab's 3 methods with dispersion span 0.00 eV, about a value near zero."}, {"quantity": "energy of the highest saddle, from the reactants apart", "eV": {"r²SCAN+rVV10": -1.47, "optB88-vdW": -1.31, "rev-vdW-DF2": -1.31, "RPBE": -0.43}, "agreement": "The slab's 3 methods with dispersion agree on the sign, and span 0.16 eV, or 11% of r²SCAN+rVV10's value. RPBE, without dispersion, has the same sign as r²SCAN+rVV10."}, {"quantity": "reaction energy with all the products on the surface, from the reactants apart", "eV": {"r²SCAN+rVV10": -3.74, "optB88-vdW": -3.26, "rev-vdW-DF2": -3.37, "RPBE": -2.08}, "agreement": "The slab's 3 methods with dispersion agree on the sign, and span 0.48 eV, or 13% of r²SCAN+rVV10's value. RPBE, without dispersion, has the same sign as r²SCAN+rVV10."}], "notes": ["In the potential, 7 of the 20 paths that were found reached the product with no saddle."], "states": [{"state": "the path's start", "is": "a minimum", "energy_eV": -1.54, "lengths_Å": {"C66–I67": 2.3, "C66–Mo54": 4.08, "I67–Mo49": 2.82}, "bonded_neighbours_Å": {"Mo49": "10 Mo at 2.67 to 3.16, I67 2.82", "Mo54": "10 Mo at 2.62 to 3.16", "C66": "H72 1.09, H71 1.09, C65 1.49, I67 2.30", "I67": "C66 2.30, Mo53 2.80, Mo49 2.82, Mo52 3.31"}, "bader_charges_e": {"Mo49": 0.06, "Mo54": -0.03, "C66": -0.14, "I67": -0.13, "sum over the atoms from the gas": -0.15}, "work_function_eV": 3.86, "dipole_e_Å": 0.61, "other_bonds_since_the_reactants": "Mo52–I67 and Mo53–I67 formed"}, {"state": "the saddle", "is": "a saddle", "energy_eV": -1.47, "lengths_Å": {"C66–I67": 2.59, "C66–Mo54": 4.26, "I67–Mo49": 2.84}, "imaginary_wavenumber_per_cm": 206, "bonded_neighbours_Å": {"Mo49": "10 Mo at 2.67 to 3.16, I67 2.84", "Mo54": "10 Mo at 2.64 to 3.16", "C66": "H72 1.08, H71 1.09, C65 1.48, I67 2.59", "I67": "C66 2.59, Mo53 2.79, Mo49 2.84, Mo52 3.02"}, "bader_charges_e": {"Mo49": 0.07, "Mo54": -0.03, "C66": -0.1, "I67": -0.3, "sum over the atoms from the gas": -0.3}, "moments_muB": {"cell": 0.44, "Mo49": -0.01, "Mo54": 0.0, "C66": 0.33, "I67": 0.01}, "work_function_eV": 4.0, "dipole_e_Å": 0.52, "other_bonds_since_the_reactants": "Mo52–I67 and Mo53–I67 formed"}, {"state": "the path's end", "is": "a minimum", "energy_eV": -3.74, "lengths_Å": {"C66–I67": 4.04, "C66–Mo54": 2.38, "I67–Mo49": 3.71}, "bonded_neighbours_Å": {"Mo49": "H72 2.13, C66 2.48, 10 Mo at 2.67 to 3.15", "Mo54": "H69 2.02, C66 2.38, C65 2.50, 10 Mo at 2.73 to 3.17", "C66": "H71 1.12, H72 1.13, C65 1.52, Mo50 2.31, Mo54 2.38, Mo49 2.48", "I67": "Mo56 2.82, Mo52 2.86, Mo53 2.90"}, "bader_charges_e": {"Mo49": 0.15, "Mo54": 0.21, "C66": -0.47, "I67": -0.47, "sum over the atoms from the gas": -1.0}, "work_function_eV": 4.03, "dipole_e_Å": 0.49, "other_bonds_since_the_reactants": "Mo49–C66, Mo49–H72, Mo50–C66, Mo52–I67, Mo53–I67, Mo54–C65, Mo54–H69 and Mo56–I67 formed"}], "positions_Å": {"the saddle": "Mo49 3.57 5.17 12.64; Mo52 4.54 2.53 12.58; Mo53 6.39 5.12 12.61; Mo54 5.44 7.72 12.58; C65 5.54 7.39 16.13; C66 4.58 6.34 16.52; I67 5.04 4.35 14.93; H68 5.24 8.38 16.49; H69 5.59 7.50 15.02; H70 6.56 7.19 16.47; H71 3.54 6.49 16.25; H72 4.74 5.81 17.46", "the path's end": "Mo49 3.61 5.17 12.62; Mo50 2.69 7.75 12.61; Mo52 4.51 2.60 12.61; Mo53 6.40 5.10 12.57; Mo54 5.42 7.68 12.71; Mo56 7.33 2.52 12.64; C65 5.12 7.37 15.18; C66 3.91 6.89 14.38; I67 5.96 3.45 14.93; H68 4.93 8.31 15.68; H69 6.10 7.53 14.60; H70 5.44 6.61 15.90; H71 3.00 7.43 14.75; H72 3.70 5.82 14.65"}, "notes_on_the_results": {"doubts": ["Another proposed path, which might be lower, came to nothing in DFT. The path has a hump, at which no saddle was found."]}}, {"sort": "a reaction in which its C–I bond parts", "equation": "EtI → C₂H₅* + I*", "reacting_bonds": {"where_the_product's_search_began": "as in a pose that reacted while it was relaxed", "bonds_to_break": ["C66–I67"], "pairs_that_the_search_drew_together": ["I67–Mo58", "C66–Mo59"]}, "outcome": "No path for this step was found, so the barrier is unknown. The search ended thus: “The path has a hump, at which no saddle was found.” The product is the lowest that a separate search with the potential found, relaxed by DFT.", "values": [{"quantity": "reaction energy with all the products on the surface, from the reactants apart", "eV": {"r²SCAN+rVV10": -3.74, "optB88-vdW": -3.26, "rev-vdW-DF2": -3.37, "RPBE": -2.08}, "agreement": "The slab's 3 methods with dispersion agree on the sign, and span 0.48 eV, or 13% of r²SCAN+rVV10's value. RPBE, without dispersion, has the same sign as r²SCAN+rVV10."}], "states": [{"state": "the surface after the step", "is": "a minimum", "energy_eV": -3.74, "lengths_Å": {"C66–I67": 4.04, "I67–Mo58": 2.9, "C66–Mo59": 2.38}, "bonded_neighbours_Å": {"Mo58": "10 Mo at 2.63 to 3.15, I67 2.90", "Mo59": "H68 2.01, C66 2.38, C65 2.50, 10 Mo at 2.73 to 3.17", "C66": "H71 1.12, H72 1.13, C65 1.52, Mo55 2.32, Mo59 2.38, Mo54 2.48", "I67": "Mo57 2.82, Mo53 2.86, Mo58 2.90"}, "bader_charges_e": {"Mo58": 0.08, "Mo59": 0.21, "C66": -0.47, "I67": -0.47, "sum over the atoms from the gas": -1.0}, "work_function_eV": 4.03, "dipole_e_Å": 0.49, "other_bonds_since_the_reactants": "Mo53–I67, Mo54–C66, Mo54–H72, Mo55–C66, Mo57–I67, Mo59–C65 and Mo59–H68 formed"}]}], "other_sorts_that_were_searched": [{"sort": "scission of one of its C–H bonds", "equation": "EtI → C₂H₄I* + H*, by C–H scission", "outcome": "The potential ranked it behind those above, so DFT didn't follow it."}], "rates": {"about": "Rates are by transition-state theory, from each named method's energies on r²SCAN+rVV10's structures, with a value for each temperature. The spread is the range of the methods' logarithms. rev-vdW-DF2 and optB88-vdW are close kin, so their agreement shows little. Gases are ideal, with their translation, rigid rotation, symmetry number and spin. Calculated vibrations are r²SCAN+rVV10's harmonic ones, of the whole molecule and of the surface's light atoms that it engages. A small imaginary one counts as real, and any under 50 cm⁻¹ is raised to that. Estimated vibrations come from a rule of ours, which turns a gas's rigid motions into soft vibrations and is fitted to calculated ones, so their prefactors are only typical ones. On 919 calculated states, most of them outside that fit, it misses the free energy's thermal part by 12% on average (about 13-fold in a rate at 280 °C), and by far more with bulky ligands, so it's shifted to match a like calculated state where there is one. Every site is taken to cover 0.2 nm², to match the calculated one, to ignore its neighbours and to trap each molecule that strikes it while it's empty. Desorption follows from that by detailed balance. “At once” marks a constant over kT/h, about 10¹³ s⁻¹, where this theory fails and no spread is given. A reaction's rate is how fast an unreacted site is converted for good, if that were its only reaction. A product can fall back until its by-product leaves, or until a further step uses it up, which is assumed to take a second. Only the time that a site spends unreacted is counted, so a rate can exceed that step's. The rate includes the wait for a molecule, so it can't exceed the collisions, and methods that all reach that limit may still differ on the barrier. Tunnelling, other conformers and a weakly bound molecule's free gliding are left out, so the spread isn't the whole error. These are single steps on an ideal face, and not rates of growth.", "celsius": [150, 250, 350, 450], "gas_pressure_Pa": 10, "log10_collisions_with_a_site_per_second": [4.3, 4.3, 4.2, 4.2], "the_whole_molecule": {"vibrations": "calculated", "entropy_of_adsorption_J_per_mol_K_at_250_C_and_1_bar": -157, "desorption": {"log10_prefactor_per_second_at_250_C": 16.2, "arrhenius_activation_energy_eV_at_250_C": {"r²SCAN+rVV10": 1.48, "rev-vdW-DF2": 1.33, "optB88-vdW": 1.32}, "log10_rate_constant_per_second": {"r²SCAN+rVV10": [-1.4, 2.0, 4.3, 5.9], "rev-vdW-DF2": [0.4, 3.4, 5.5, 6.9], "optB88-vdW": [0.5, 3.5, 5.5, 7.0], "spread": [1.9, 1.5, 1.2, 1.1]}}, "log10_share_of_sites_taken_if_it_did_not_react": {"r²SCAN+rVV10": [0.0, 0.0, -0.3, -1.7], "rev-vdW-DF2": [0.0, -0.1, -1.3, -2.7], "optB88-vdW": [0.0, -0.1, -1.3, -2.8], "spread": [0.0, 0.1, 1.0, 1.1]}}, "reactions": [{"equation": "EtI → I* + C₂H₅*", "vibrations": "calculated and estimated", "over_its_transition_state_from_the_bound_molecule": {"log10_prefactor_per_second_at_250_C": 11.9, "arrhenius_activation_energy_eV_at_250_C": {"r²SCAN+rVV10": 0.05, "rev-vdW-DF2": 0.05, "optB88-vdW": 0.05}, "log10_rate_constant_per_second": {"r²SCAN+rVV10": [11.3, 11.4, 11.5, 11.6], "rev-vdW-DF2": [11.3, 11.4, 11.4, 11.5], "optB88-vdW": [11.3, 11.4, 11.5, 11.6], "spread": [0.0, 0.0, 0.1, 0.1]}}, "log10_reverse_rate_constant_per_second": {"r²SCAN+rVV10": [-14.3, -9.0, -5.4, -2.8], "rev-vdW-DF2": [-11.7, -6.9, -3.7, -1.3], "optB88-vdW": [-10.4, -5.9, -2.8, -0.5], "spread": [3.9, 3.1, 2.6, 2.3]}, "log10_chance_that_a_colliding_molecule_reacts_before_it_leaves": {"r²SCAN+rVV10": [0.0, 0.0, 0.0, 0.0], "rev-vdW-DF2": [0.0, 0.0, 0.0, 0.0], "optB88-vdW": [0.0, 0.0, 0.0, 0.0], "spread": [0.0, 0.0, 0.0, 0.0]}, "log10_rate_per_site_per_second_if_it_were_the_only_reaction": {"r²SCAN+rVV10": [4.3, 4.3, 4.2, 4.2], "rev-vdW-DF2": [4.3, 4.3, 4.2, 4.2], "optB88-vdW": [4.3, 4.3, 4.2, 4.2], "spread": [0.0, 0.0, 0.0, 0.0]}}, {"equation": "EtI → C₂H₅* + I*", "note": "No path was found, so it has no rate."}]}, "run_times": ["placing of the adsorbate's starts, by geometry alone: 3 s on 4 vCPUs (Intel Xeon).", "relaxations with a learned potential, and not DFT, 2 runs (72 atoms): 2 to 32 s each on one shared H100.", "anneals by molecular dynamics, and relaxations with a learned potential, and not DFT, 3 runs (72 atoms): 29 to 77 s each on one shared H100.", "search for poses with the learned potential PET-MAD-S 1.6.0 and D3 (72 atoms): 693 s on 16 vCPUs (AMD EPYC).", "r²SCAN+rVV10 relaxation, with the learned potential PET-MAD choosing the steps, 10 runs (64 to 72 atoms): 94 to 605 s each on 16 vCPUs (AMD EPYC, Intel Xeon).", "r²SCAN+rVV10 single point, with a search for lower electronic states, 8 runs (64 to 72 atoms): 466 to 1,715 s each on 16 vCPUs (AMD EPYC, Intel Xeon).", "r²SCAN+rVV10 relaxation of a molecule in the DFT code, with the learned potential PET-MAD choosing the steps (8 atoms): 19 s on 8 vCPUs (AMD EPYC).", "r²SCAN+rVV10 single point of a molecule in the DFT code, with a search for lower electronic states (8 atoms): 19 s on 8 vCPUs (AMD EPYC).", "search for the step's paths with the learned potential PET-MAD and D3(BJ), 2 runs (72 atoms): 1,362 to 1,481 s each on 32 vCPUs (AMD EPYC).", "r²SCAN+rVV10 search for saddles and their ends in the DFT code, with the learned potential PET-MAD choosing the steps, 3 runs (72 atoms): 2,599 to 39,024 s each on 32 vCPUs (AMD EPYC, Intel Xeon).", "r²SCAN+rVV10 single point, with a search for lower electronic states, 3 runs (72 atoms): 208 to 845 s each on 32 vCPUs (AMD EPYC, Intel Xeon).", "rev-vdW-DF2 single point of a molecule in the DFT code, with a search for lower electronic states (8 atoms): 13 s on 8 vCPUs (AMD EPYC).", "optB88-vdW single point of a molecule in the DFT code, with a search for lower electronic states (8 atoms): 13 s on 8 vCPUs (AMD EPYC).", "RPBE single point of a molecule in the DFT code, with a search for lower electronic states (8 atoms): 10 s on 8 vCPUs (AMD EPYC).", "rev-vdW-DF2 single point, with a search for lower electronic states, 4 runs (64 to 72 atoms): 249 to 1,005 s each on 16 vCPUs (AMD EPYC, Intel Xeon).", "optB88-vdW single point, with a search for lower electronic states, 4 runs (64 to 72 atoms): 311 to 864 s each on 16 vCPUs (AMD EPYC, Intel Xeon).", "RPBE single point, with a search for lower electronic states, 4 runs (64 to 72 atoms): 219 to 941 s each on 16 vCPUs (AMD EPYC, Intel Xeon).", "rev-vdW-DF2 single points on 3 structures in the DFT code, with a search for lower electronic states (72 atoms): 956 s on 32 vCPUs (Intel Xeon).", "optB88-vdW single points on 3 structures in the DFT code, with a search for lower electronic states (72 atoms): 1,442 s on 32 vCPUs (Intel Xeon).", "RPBE single points on 3 structures in the DFT code, with a search for lower electronic states (72 atoms): 1,284 s on 32 vCPUs (Intel Xeon).", "r²SCAN+rVV10 search near a path's top in the DFT code, with the learned potential PET-MAD choosing the steps (72 atoms): 1,108 s on 16 vCPUs (Intel Xeon).", "r²SCAN+rVV10 force constants by finite differences in the DFT code, 4 runs (72 atoms): 1,188 to 1,965 s each on 16 vCPUs (AMD EPYC, Intel Xeon).", "r²SCAN+rVV10 force constants by finite differences in the DFT code (8 atoms): 131 s on 8 vCPUs (AMD EPYC)."]}